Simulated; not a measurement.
{"formula": "Ba2CaCu2CdO6", "space_group": "P4/mmm", "property": "effective masses", "method": {"name": "r²SCAN without spin–orbit coupling or phonons, as the bare bands' conductivity masses, averaged over each edge's carriers at 300 K", "program": "The DFT code and BoltzTraP2 26.3.1", "known_error": "We have no test on magnets, whose masses depend strongly on the functional."}, "notes": ["A carrier's mass is the harmonic mean over directions.", "The distance to the next band is the least at one k-point, among the states within 0.1 eV of the edge.", "The moments are held in their order, which a real crystal may have lost at 300 K. Another order, even of nearly the same energy, can halve or double a heavy mass.", "Values are capped at 50 mₑ. A heavier mass is only rough, and the interpolation's noise can make it far too light.", "The remaining notes are on the crystal's structure and ground state.", "r²SCAN can choose the wrong magnetic order, or give one to a crystal that really has none."], "caution": "Some of these results are doubtful; see the notes after them.", "structure": {"cell": {"a": 3.859, "c": 12.878}, "sites": [["Ba", "2g", 0, 0, 0.2695], ["Ca", "1a", 0, 0, 0], ["Cu", "2h", 0.5, 0.5, 0.1166], ["Cd", "1d", 0.5, 0.5, 0.5], ["O", "2h", 0.5, 0.5, 0.3475], ["O", "4i", 0, 0.5, 0.121]], "relaxed_in": "r²SCAN", "starting_structure": "a calculated one from the Alexandria database"}, "values": {"electron_mass_mₑ": 0.99, "electron_masses_by_direction_mₑ": {"in the ab plane": 0.67, "along c": 24}, "electron_density_of_states_mass_mₑ": 2.4, "effective_density_of_conduction_states_at_300_K_per_cm3": 9.2e+19, "distance_to_the_next_conduction_band_of_its_spin_eV": 0.0, "hole_mass_mₑ": 0.48, "hole_masses_by_direction_mₑ": {"in the ab plane": 0.32, "along c": "over 50"}, "hole_density_of_states_mass_mₑ": 2.7, "effective_density_of_valence_states_at_300_K_per_cm3": 1.1e+20, "distance_to_the_next_valence_band_of_its_spin_eV": 0.0}, "ground_state": {"method": "r²SCAN", "program": "dft", "energy_above_hull_meV_per_atom": 80, "magnetic_order": "antiferromagnetic"}, "notes_on_the_results": {"notes": ["Two bands of one spin meet at the conduction bottom, to within 5 meV.", "Holes: 0.32 mₑ in the ab plane and 13000 along c, with a harmonic mean of 0.48. Their density-of-states mass, with all bands and valleys, is 2.69 mₑ. Two bands of one spin meet at the edge, to within 5 meV.", "The gap of these bands, 0.29 eV, is well under HSE06's, 1.45, but HSE06 can overstate the gaps of such compounds, so either may be the nearer.", "The magnetic cell is twice as large as the crystal's primitive cell. That folds the bands, so the next band can be the same one, brought from another wavevector.", "The remaining notes are on the crystal's structure and ground state.", "Without a U, the gap in r²SCAN of a compound with moments on an open d shell can be several times too narrow."]}, "run_times": {"this_property": ["r²SCAN single point with band energies, 7 runs (24 atoms, 100 k-points, spin-polarised): from 15 s (bands at 2 k-points) to 96 s (bands at 320 k-points) on 16 vCPUs (Intel Xeon), summing to 6.9 min.", "BoltzTraP2, band interpolation and Boltzmann transport (24 atoms, 12 bands, 541 irreducible k-points): 10 s on 4 vCPUs (AMD EPYC).", "Together these used 1.9 vCPU-hours."]}}